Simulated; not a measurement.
{"formula": "LaAgTeSe", "space_group": "R-3m", "property": "band gap under pressure", "method": {"name": "r²SCAN+rVV10, from cells of slightly less and more volume with the shape and atoms relaxed, at 0 K", "program": "dft", "known_error": "In our tests of r²SCAN on nine mostly stiff crystals without moments, the gap's dE/d ln V was on average 1.0 eV from the measured one and its dE/dP 7 meV per GPa, though a soft crystal's error per GPa can be many times that."}, "notes": ["The slopes leave out spin–orbit coupling, which can change them.", "The remaining notes are on the crystal's structure and ground state.", "r²SCAN+rVV10 puts Cu's and Ag's filled d levels too high, so such a compound's gap is typically 0.6 to 1.1 eV too narrow, and can close.", "With spin–orbit coupling a gap in r²SCAN+rVV10 is usually too narrow, so it needn't be nearer the real one than the gap without."], "caution": "Some of these results are doubtful; see the notes after them.", "values": {"gap_slope_with_pressure_meV_per_GPa": -11.4, "gap_slope_with_log_volume_eV": 0.61, "least_direct_gap_slope_with_log_volume_eV": 0.13, "hydrostatic_bulk_modulus_GPa": 53.4}, "structure": {"cell": {"a": 4.775, "c": 35.487}, "sites": [["Ag", "6c", 0, 0, 0.1947], ["La", "6c", 0, 0, 0.3899], ["Te", "6c", 0, 0, 0.1136], ["Se", "6c", 0, 0, 0.303]], "relaxed_in": "r²SCAN+rVV10", "starting_structure": "a calculated one from the Alexandria database"}, "ground_state": {"method": "r²SCAN+rVV10", "program": "dft", "energy_above_hull_meV_per_atom": 54, "band_gap_eV": 1.76, "band_gap_with_spin_orbit_eV": 1.62, "magnetic_order": "none"}, "notes_on_the_results": {"notes": ["With 2% less and more volume (steps of 0.02 in ln V), and the shape and atoms relaxed, the pressure changes by +1.12 and −1.02 GPa, which is a bulk modulus of 53.4 GPa. Each 1% of volume changes a by 0.30% and c by 0.40%.", "The r²SCAN+rVV10 gap changes by −12 meV when squeezed and by +12 meV when stretched, so dE/d ln V is 0.61 eV and dE/dP is −11.4 meV per GPa.", "The least direct gap changes by −3 meV when squeezed and by +3 meV when stretched, so its dE/d ln V is 0.13 eV and its dE/dP is −2.4 meV per GPa.", "Its elastic constants didn't settle whether the structure is mechanically stable, and these results are for it with its symmetry kept.", "A slope of under 1 eV in the volume is within the method's error, so even its sign is unsure.", "The remaining notes are on the crystal's structure and ground state.", "The crystal lies 54 meV per atom above another structure of this formula, one built by analogy with a form of LaCuTeSe, in space group P2_1/c."]}, "run_times": {"this_property": ["r²SCAN+rVV10 relaxation in a fixed cell, 5 runs (8 atoms, 200 k-points): from 7 s (4 steps) to 16 s (3 steps) on 16 vCPUs, summing to 51 s.", "r²SCAN+rVV10 single point with band energies, 3 runs (8 atoms, 49 k-points, bands at 26 k-points): 12 to 13 s each on 4 vCPUs (Intel Xeon), summing to 38 s.", "Together these used 16 vCPU-minutes."]}}